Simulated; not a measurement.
{"formula": "BaHgPaBr6", "space_group": "P-31c", "property": "magnetic ground state among collinear orders", "method": {"name": "r²SCAN+rVV10", "program": "dft", "known_error": "On compounds of Ce, Yb and the actinides in our tests, it told rightly whether a magnet has a net moment or is an antiferromagnet in 29 of 41, and gave moments to 30 of 43 that have no magnetic order. Its competing phases and elements may have used any of our builds. Put on one zero, their energies agreed within 0.13 meV per atom in nine of ten, but about one magnetic run in fifty ended in another state."}, "notes": ["The moments are spins alone, and a site's is that within a sphere whose radius is about 0.4 of its atom's shortest bond.", "The values with spin–orbit coupling rest on a further run, with no atom moved and the spins started along c. All the others leave it out.", "Few compounds of Pa have been made, so a missing competing phase is likelier than usual.", "A partly filled 5f shell has several states in r²SCAN, and a calculation can end in one that is up to 0.1 eV per atom above the lowest, with another gap and another ranking of the magnetic orders.", "The moments on protactinium are the spins alone, without the orbital moment, which opposes the spin and is usually as large or larger. The real moments on protactinium, and their order, may be quite different, or they may vanish.", "This is the lowest state found from 12 collinear starts.", "r²SCAN puts the filled 5f levels of protactinium too high and the empty ones too low, so the real gap may be much wider than r²SCAN's, as it was by 1.5 to 2 eV in our tests of three dioxides.", "With spin–orbit coupling a gap in r²SCAN+rVV10 is usually too narrow, so it needn't be nearer the real one than the gap without."], "caution": "Some of these results are doubtful; see the notes after them.", "values": {"magnetic_order": "ferromagnetic", "kind_of_order_is_decided_in_this_method": false, "net_moment_μB_per_formula_unit": 1.0, "magnetisation_T": 0.031, "site_moments_μB": {"Pa": 0.97}, "with_spin_orbit": {"sizes_of_spin_moments_μB": {"Pa": 0.9}, "net_spin_moment_μB_per_formula_unit": 0.93}, "without_it_on_the_same_k_points": {"sizes_of_spin_moments_μB": {"Pa": 0.97}, "net_spin_moment_μB_per_formula_unit": 1.0}}, "structure": {"cell": {"a": 8.097, "c": 13.315}, "sites": [["Ba", "2c", "1/3", "2/3", 0.25], ["Hg", "2b", 0, 0, 0], ["Pa", "2d", "2/3", "1/3", 0.25], ["Br", "12i", 0.0389, 0.3989, 0.6271]], "relaxed_in": "r²SCAN+rVV10", "starting_structure": "a calculated one from the Alexandria database"}, "ground_state": {"method": "r²SCAN+rVV10", "program": "dft", "energy_above_hull_meV_per_atom": 122}, "notes_on_the_results": {"notes": ["The crystal's relaxation moved far from the starting structure.", "The crystal's strongest bonds, judged by their lengths, formed layers before its relaxation, and now form a three-dimensional network.", "The magnetic order is undecided, since the lowest states are too close to rank with confidence. One of them has opposed spins and no net moment, and the values are for another. The spins lie 8.1 Å or more apart and hardly couple, so they would be paramagnetic at all but the lowest temperatures."]}}